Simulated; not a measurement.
{"material": "amorphous Fe₇₄Al₁₃B₁₃", "nominal_atomic_percent": {"Al": 13.0, "B": 13.0, "Fe": 74.0}, "how_its_cells_were_made": "The learned potential PET-OMat-S 1.0 cooled 4 melts of about 100 atoms (starting temperature 2400 to 2700 K) at 65 to 73 K/ps, with its pressure corrected to DFT's, to 45% of their starting temperature, and then to 300 K in a few ps. VASP, in r²SCAN at one k-point, with collinear spin from a ferromagnetic start, then relaxed each glass's atoms and volume at 0 K. So fast a quench leaves more disorder than a real glass has, and the composition may really crystallise or unmix.", "cell": "Number 1 of 4. One cell's values scatter about the glass's.", "atoms_in_the_cell": {"Al": 13, "B": 13, "Fe": 74}, "structure": {"method": "A learned potential's quench, relaxed in r²SCAN by VASP.", "cubic_cell_side_angstrom": 10.407, "positions_angstrom": {"Al": [[5.98, 0.06, 8.63], [5.68, 4.08, 0.49], [7.06, 2.86, 2.43], [10.25, 5.86, 2.14], [9.37, 1.55, 10.35], [3.13, 3.07, 0.17], [9.96, 9.04, 7.34], [3.44, 6.44, 2.84], [8.56, 6.18, 8.09], [5.03, 4.51, 6.07], [9.97, 1.28, 7.65], [3.19, 2.15, 5.31], [3.08, 9.17, 5.26]], "B": [[2.38, 8.84, 9.82], [7.73, 2.82, 6.62], [1.93, 1.12, 7.86], [2.5, 4.53, 8.87], [8.93, 2.98, 3.73], [7.14, 9.89, 4.68], [3.63, 7.7, 7.04], [10.41, 8.06, 2.61], [10.13, 3.62, 10.29], [10.06, 7.57, 0.77], [1.0, 5.32, 5.89], [4.9, 6.72, 9.8], [6.17, 8.65, 1.78]], "Fe": [[0.88, 0.1, 3.22], [7.75, 5.24, 2.17], [8.01, 3.71, 0.02], [2.16, 8.55, 2.97], [7.44, 1.6, 4.56], [9.66, 3.5, 1.87], [3.56, 5.56, 0.53], [7.51, 0.34, 6.64], [9.44, 0.21, 5.12], [1.11, 3.24, 6.58], [6.82, 4.27, 7.91], [8.77, 8.04, 9.7], [5.2, 2.67, 4.08], [5.7, 2.19, 6.65], [1.03, 1.87, 1.17], [9.36, 3.61, 8.37], [7.77, 9.89, 0.93], [4.23, 6.81, 5.22], [8.22, 8.48, 5.64], [9.07, 1.19, 2.49], [9.86, 6.8, 6.12], [7.05, 6.31, 5.9], [3.95, 0.44, 7.07], [2.47, 10.25, 1.16], [1.19, 2.69, 9.1], [0.36, 8.67, 4.82], [8.45, 10.2, 9.05], [0.61, 7.62, 9.18], [4.36, 8.71, 8.73], [3.92, 8.1, 0.8], [1.69, 7.28, 6.47], [9.1, 4.65, 6.31], [10.19, 4.59, 4.23], [7.29, 3.98, 4.89], [6.32, 8.27, 10.11], [6.86, 1.53, 0.32], [4.29, 4.18, 2.46], [10.24, 9.63, 1.05], [2.93, 5.38, 6.99], [8.11, 7.54, 1.61], [0.8, 10.37, 9.41], [5.38, 6.67, 7.69], [2.86, 6.83, 8.96], [9.41, 5.67, 10.32], [8.93, 6.82, 3.96], [8.75, 9.35, 3.25], [9.43, 2.47, 5.65], [6.36, 0.26, 2.8], [6.73, 7.83, 3.76], [5.23, 0.36, 5.0], [0.68, 2.39, 3.95], [3.29, 2.81, 7.78], [1.23, 6.57, 4.06], [4.58, 4.74, 8.78], [2.71, 2.34, 2.77], [5.18, 2.34, 9.13], [7.59, 2.0, 8.51], [7.29, 8.34, 7.83], [1.64, 7.29, 1.01], [1.33, 0.61, 5.84], [3.66, 0.33, 3.23], [2.72, 4.61, 4.65], [4.78, 1.89, 1.59], [1.27, 4.9, 0.05], [5.56, 8.7, 6.12], [5.7, 6.55, 1.57], [3.29, 0.58, 9.44], [0.67, 5.36, 8.04], [4.64, 8.61, 3.26], [1.83, 4.47, 2.37], [6.97, 5.99, 9.92], [5.12, 10.2, 0.65], [5.76, 5.5, 3.82], [2.15, 9.29, 7.71]]}}, "density": {"method": "The volume that VASP's r²SCAN gave after the learned potential's quench.", "known_error": "Against 31 measured amorphous metals it was 3% high on average, and its root-mean-square error in a change was 9%.", "g_per_cm3": 6.81}}